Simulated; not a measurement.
{"formula": "Y4IrIn", "space_group": "F-43m", "property": "Mössbauer parameters", "of": {"nucleus": "193Ir"}, "method": {"name": "r²SCAN", "program": "dft", "known_error": "These runs use the DFT code's usual PAW data, as the ground state did."}, "notes": ["The hyperfine field rests on the calculated magnetic order, leaves out its orbital and dipolar parts, which can be as large, and isn't given as a value. It has hardly been tested at this nucleus, and may be several times off.", "Spin–orbit coupling is left out, which can move the gradients at and beside Ir and In. In our tests it moved some heavy elements' by next to nothing, and Bi's in Bi₂Se₃ by over half.", "The gradients are those of the magnetic state, whose order, uneven filling of the orbitals or slight distortion can give a site a gradient or an asymmetry that the structure's symmetry forbids.", "The remaining notes are on the crystal's structure and ground state.", "r²SCAN can give a metal moments that are too large, or that the real one lacks, and can choose the wrong order."], "values": {"sites": {"Ir": {"isomer_shift_mm_per_s": 2.53, "quadrupole_splitting_mm_per_s": 4.41, "Vzz_1e21_V_per_m2": 28.6, "asymmetry": 0, "Vzz_axis": "along ⟨111⟩", "contact_hyperfine_field_T": null}}}, "structure": {"cell": {"a": 13.688}, "sites": [["Y", "16e", 0.0987, 0.0987, 0.0987], ["Y", "24f", 0.3093, 0, 0], ["Y", "24g", 0.5581, 0.25, 0.25], ["Ir", "16e", 0.8907, 0.8907, 0.8907], ["In", "16e", 0.333, 0.333, 0.333]], "relaxed_in": "r²SCAN", "starting_structure": "a calculated one from the Materials Project"}, "ground_state": {"method": "r²SCAN", "program": "dft", "energy_above_hull_meV_per_atom": 7, "magnetic_order": "ferromagnetic", "kind_of_order_is_decided_in_this_method": false}, "notes_on_the_results": {"notes": ["The parameters are for atoms at rest. Velocities are for the γ ray of 73 keV. The splitting has the sign of eQVzz, for the ground level's tabulated quadrupole moment Q of +751 mb (Stone, IAEA, INDC(NDS)-0833, 2021).", "At Ir the calculation gives a contact hyperfine field of −2.3 T, counted as positive along the crystal's net spin moment.", "By Löwdin's projections in the DFT code, Ir's d orbitals hold 8.16 electrons, and dxy + dx²−y² − (dxz + dyz)/2 − dz² is −0.05, with z along the axis of Vzz. These counts move charge from anions to cations, so they compare only between sites with like neighbours, and to about 0.03 electron. A positive imbalance makes Vzz more positive, but uneven p orbitals, which aren't counted, often outweigh it.", "The isomer shift is against Ir metal, from the density at the nucleus by a straight line that is fitted to the measured shifts of 7 sites. So few sites make the known error itself unsure, and five of them are complex ions, which we calculated in salts of our own choice."]}, "run_times": {"this_property": ["r²SCAN single point with electric field gradients (24 atoms, 7×7×7 k-mesh, spin-polarised): 6.7 min on 4 vCPUs (Intel Xeon).", "r²SCAN single point with electric field gradients on a coarser k-mesh as a check (24 atoms, 5×5×5 k-mesh, spin-polarised): 11 min on 4 vCPUs (Intel Xeon).", "r²SCAN single point (24 atoms, 5×5×5 k-mesh, spin-polarised): 46 s on 16 vCPUs (AMD EPYC).", "Together these used 82 vCPU-minutes."]}}